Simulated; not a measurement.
{"what": "The passage of one Ar atom from the gas through graphene with a trivacancy.", "series": ["Gases through graphene with a trivacancy (the gas changes)", "Ar through openings in graphene (the opening changes)"], "method": "Plane-wave PAW DFT in VASP 6.6.1, with Gaussian smearing of 0.05 eV, and a correction of the energy for the cell's dipole. Structures, and every value that names no other method, are from r²SCAN+rVV10 on a shifted 2×2 k-mesh, at its own lattice constant. Structures, paths and vibrations are on quicker settings (450 eV, coarser grids and softer datasets), and the values under energies are single points at 500 eV. At each minimum and top the next lower total moment was tried too. So was the next higher, if the free guest and the empty sheet have that much, if moments were opposed, or if the gap for turning a spin was under 1.2 eV. Where a low-lying state had two or more unpaired electrons on separate atoms, one start with those opposed was tried as well. The values of HSE06+D3(BJ), rev-vdW-DF2, RPBE+D3(0) are single points at those structures, from r²SCAN+rVV10's lowest spin state and any of another total within 0.4 eV, and not their own minima or saddles. D3 is added by the library dftd3, with no three-body term. Each value under energies includes the change that r²SCAN+rVV10 gave on a shifted 4×4 k-mesh. The periodic cell is neutral, with one guest, and the sheet free-standing, with no substrate or field. Spin is collinear, with no spin–orbit coupling. Energies are static, with no zero-point or thermal terms, except where they say so.", "search": "The learned potential PET-MAD-S 1.6 proposed the structures. It relaxed the gas from 36 random places and turns within the sheet, each at a fixed height and within 2.5 Å of the defect's middle, and from ten above it. From 1 of the lowest of those in which the gas and the sheet stayed whole, it pulled the gas out to both sides, which gave 1 whole way through. r²SCAN+rVV10 followed the lowest from end to end, by our own optimiser: each image was relaxed across the path, with a spring to its proposed place, and the saddles of any highest humps were then converged with no spring. A saddle's order was tested only in the gas's own vibrations. Minima were relaxed in r²SCAN+rVV10 with every atom free and the cell fixed. No way was tried on which the gas comes out in pieces or changes atoms with the sheet, and reactions weren't searched for, so a lower route or minimum may exist.", "lab_check": "This kind missed four of its five marks against measurements, in r²SCAN+rVV10, one of them only for want of two rates. The barriers out of bilayer silica's cage for Ar, Kr and Xe are 1% under, 11% over and 22% over those that we infer from release temperatures on Ru (Zhong et al., Adv. Funct. Mater. 29, 1806583), so their rise from Ar to Xe is 57% too steep. Ten wells on graphene are 19% deeper in all than values scaled from graphite's, and neon's twice as deep. Three wells' heights are within 4%. Of twelve measured limits on rates through perfect sheets, ten are met, and for two we have no rate. We found no measured barrier for a known vacancy, boundary or hole, so those are unchecked.", "known_errors": "The search can miss a lower path or minimum. Eight random cases were searched again, harder and from another seed: seven gave the same within 2 meV, and one a top 16% higher. In cells 1.8 times as large, three cases on graphene and h-BN had tops and wells within 7%. The other functionals are at the main one's lattice constant, so part of their spread is strain. In graphene and h-BN, RPBE gains about 0.8 eV for each Å by which the sheet's bonds lengthen in all, which can be most of a low barrier, and rev-vdW-DF2 a third of that. On the chalcogenides that turns the relaxations' noise into up to 0.01 eV, or all of helium's well. ", "definitions": "Energies count from the free, relaxed gas and the empty sheet, unless they say otherwise. The path runs from above the sheet to below it. A height is that of the gas's centre of mass over the sheet's middle plane, as that lies about the opening. A well is a minimum in which the gas is whole, and none of its atoms lies within 1.2 times their covalent radii's sum of one of the sheet's. A minimum that fails that test counts as bonded, but for a noble gas's. The energy that is simply called the well's is that of the lowest before the path's first hump, or where the faces are alike, of any deeper one after its last, whose mirror image would come first. One within the opening is any between the first and last humps, and can lie outside the sheet. The contacts are the shortest, and the tightest for the atoms' covalent radii, and needn't be whole shells. An element's widening is the mean move, away from the gas and within the sheet's plane, of its atom that is nearest to the gas and any up to 0.3 Å further.", "empty_sheet": {"cell": "C69", "lattice_constant_A": 2.456, "faces_are_alike": true, "widest_straight_channel_radius_to_the_nuclei_A": 1.9, "buckling_A": 0.0, "cell_moment_muB": {"r²SCAN+rVV10": 1.0, "HSE06+D3(BJ)": 1.0, "rev-vdW-DF2": 1.0, "RPBE+D3(0)": 1.0}, "about": "It was relaxed from the lowest form that an earlier search, in our DFT code, had found from starts near the plain cut. One whose atoms have hopped to other sites could be lower.", "largest_move_as_the_opening_relaxed_A": 0.47}, "free_gas": {"moment_muB": 0}, "outcome": "In r²SCAN+rVV10 the cell's moment at the top isn't that of the empty sheet and the free gas, so the top and any rate assume that the spin changes freely on the way.", "energies": {"top_over_the_free_gas_eV": {"r²SCAN+rVV10": 4.71, "HSE06+D3(BJ)": 4.65, "rev-vdW-DF2": 4.62, "RPBE+D3(0)": 5.39}, "well_over_the_free_gas_eV": {"r²SCAN+rVV10": -0.115, "HSE06+D3(BJ)": -0.103, "rev-vdW-DF2": -0.1, "RPBE+D3(0)": -0.08}, "top_over_the_well_eV": {"r²SCAN+rVV10": 4.82, "HSE06+D3(BJ)": 4.75, "rev-vdW-DF2": 4.72, "RPBE+D3(0)": 5.47}}, "agreement": {"top_over_the_free_gas": "The 4 functionals span 0.77 eV (16% of r²SCAN+rVV10's value), and agree on the sign.", "well_over_the_free_gas": "The 4 functionals span 0.035 eV (30% of r²SCAN+rVV10's value), and agree on the sign."}, "the_gas's_vibrations_per_cm": {"about": "Harmonic, with the sheet held still, and negative where imaginary. Those under about 100 are within the noise.", "at_the_top": [315, 504], "along_the_path": -162}, "what_zero_point_energy_would_add_to_the_top_eV": 0.051, "rates": {"about": "Passages a second through one opening, from the gas at 1 bar, by harmonic transition-state theory with no tunnelling: the prefactor times exp(−top/kT). The prefactor has the ideal gas's free energy, and its vibrations and zero-point energy, free and at the top, with the sheet held still and soft or imaginary modes taken as at least 50 cm⁻¹. It counts one saddle, however many alike there are, and assumes that the opening is empty, so it's rough, by a factor of ten or more. A method whose rate would exceed that at which the gas arrives at the channel is left out.", "at_25_C": {"the_gas's_entropy_J_per_mol_K": 155, "log10_of_arrivals_per_s": 8.4, "log10_of_the_prefactor_per_s": 5.1, "log10_of_the_rate_per_s": {"r²SCAN+rVV10": -74.5, "HSE06+D3(BJ)": -73.5, "rev-vdW-DF2": -73.0, "RPBE+D3(0)": -86.0}, "spread_in_decades": 13.0}, "at_400_C": {"the_gas's_entropy_J_per_mol_K": 172, "log10_of_arrivals_per_s": 8.3, "log10_of_the_prefactor_per_s": 5.4, "log10_of_the_rate_per_s": {"r²SCAN+rVV10": -29.9, "HSE06+D3(BJ)": -29.4, "rev-vdW-DF2": -29.2, "RPBE+D3(0)": -35.0}, "spread_in_decades": 5.8}}, "well_before_the_top": {"height_A": 2.99, "from_the_axis_A": 0.07, "closest_contacts_A": ["Ar to C 3.38", "Ar to C 3.70", "Ar to C 3.70", "Ar to C 3.76"], "bader_charge_e": -0.01, "largest_move_of_a_sheet_atom_A": 0.03, "cell_moment_muB": {"r²SCAN+rVV10": 1.0, "HSE06+D3(BJ)": 1.0, "rev-vdW-DF2": 1.0, "RPBE+D3(0)": 1.0}}, "top_of_the_path": {"height_A": 0.0, "from_the_axis_A": 0.14, "closest_contacts_A": ["Ar to C 1.69"], "bader_charge_e": 0.15, "widening_A": {"C": 0.22}, "largest_move_of_a_sheet_atom_A": 0.22, "cell_moment_muB": 0, "energy_of_deforming_the_sheet_alone_eV": 0.74}, "path": {"about": "In r²SCAN+rVV10 on the quicker settings and the coarser mesh, with the smearing's entropy. Here energies count from the first image, in which the gas is already near the sheet, at about -0.11 eV from the free gas. The images include the saddles that were climbed. The others are only roughly relaxed, on springs, and can lie a few per cent over those. Of two humps that mirror each other only one was climbed.", "images_height_A": [3.0, 2.49, 1.98, 1.47, 1.01, 0.5, 0.0, -0.53, -1.03, -1.48, -2.02, -2.5, -3.0], "images_eV": [0.0, 0.07, 0.48, 1.64, 3.36, 4.39, 4.87, 4.35, 3.33, 1.59, 0.43, 0.07, 0.0], "images_cell_moment_muB": [1.0, 1.0, 1.0, 1.0, 0.0, 0.0, 0.0, 0.0, 0.0, 1.0, 1.0, 1.0, 1.0], "saddles": [{"height_A": 0.0, "eV": 4.87}]}, "structures": {"about": "Cartesian positions in Å, from r²SCAN+rVV10, of the guest and then of 24 of the sheet's atoms about its way.", "cell": [[14.737, 0.0, 0.0], [-7.368, 12.762, 0.0], [0.0, 0.0, 14.0]], "empty": ["C -1.23 2.19 0.00", "C 0.00 1.60 0.00", "C -1.24 3.63 0.00", "C 2.44 -4.03 0.00", "C 1.39 -1.62 0.00", "C 2.46 -2.60 0.00", "C 2.37 -0.11 0.00", "C 3.69 -0.62 0.00", "C 1.23 2.19 0.00", "C 2.40 1.37 0.00", "C 0.00 4.33 0.00", "C 1.24 3.63 0.00", "C 3.74 -2.02 0.00", "C 3.64 2.16 0.00", "C -3.69 -0.61 0.00", "C -2.44 -4.03 0.00", "C -3.74 -2.02 0.00", "C -2.46 -2.60 0.00", "C -2.38 -0.10 0.00", "C -3.65 2.17 0.00", "C -2.40 1.37 0.00", "C 0.00 -3.87 0.00", "C -1.39 -1.64 0.00", "C 0.00 -2.22 0.00"], "well_before_the_top": ["Ar -0.01 0.06 2.98", "C -1.23 2.19 -0.01", "C 0.00 1.60 -0.03", "C -1.24 3.63 -0.01", "C 2.44 -4.03 0.00", "C 1.39 -1.62 0.00", "C 2.46 -2.60 0.00", "C 2.37 -0.11 0.00", "C 3.69 -0.62 0.00", "C 1.23 2.19 -0.01", "C 2.40 1.37 0.00", "C 0.00 4.33 -0.01", "C 1.24 3.63 -0.01", "C 3.74 -2.02 0.00", "C 3.64 2.16 0.00", "C -3.69 -0.61 0.00", "C -2.44 -4.03 0.00", "C -3.74 -2.02 0.00", "C -2.46 -2.60 0.00", "C -2.38 -0.10 0.00", "C -3.65 2.17 0.00", "C -2.40 1.37 0.00", "C 0.00 -3.87 0.00", "C -1.39 -1.64 0.00", "C 0.00 -2.23 0.00"], "top_of_the_path": ["Ar 0.00 0.14 0.00", "C -1.27 2.29 0.00", "C 0.00 1.83 0.00", "C -1.26 3.71 0.00", "C 2.46 -4.08 0.00", "C 1.38 -1.82 0.00", "C 2.49 -2.66 0.00", "C 2.45 -0.06 0.00", "C 3.72 -0.62 0.00", "C 1.27 2.29 0.00", "C 2.42 1.42 0.00", "C 0.00 4.39 0.00", "C 1.25 3.71 0.00", "C 3.75 -2.03 0.00", "C 3.66 2.20 0.00", "C -3.72 -0.62 0.00", "C -2.46 -4.08 0.00", "C -3.75 -2.03 0.00", "C -2.49 -2.66 0.00", "C -2.46 -0.06 0.00", "C -3.66 2.20 0.00", "C -2.42 1.42 0.00", "C 0.00 -3.95 0.00", "C -1.38 -1.82 0.00", "C 0.00 -2.41 0.00"]}, "run_times": ["r²SCAN+rVV10 relaxations of the perfect sheet's unit in VASP, at eight lattice constants (2 atoms): 292 s on 8 vCPUs (AMD EPYC).", "r²SCAN+rVV10 relaxation in VASP, with any trials of other spin states, 4 runs (69 to 70 atoms): 5,136 to 16,334 s each on 16 vCPUs (AMD EPYC).", "a search for resting places and paths, by the learned potential PET-MAD-S 1.6 (70 atoms): 253 s on 8 vCPUs (AMD EPYC).", "r²SCAN+rVV10 relaxation of one image across its path, in VASP, 13 runs (70 atoms): 524 to 3,429 s each on 16 vCPUs (AMD EPYC).", "r²SCAN+rVV10 search for a saddle in VASP, with the guest's vibrations and any trials of other spin states there (70 atoms): 2,633 s on 16 vCPUs (AMD EPYC).", "single points in VASP, with any trials of other spin states, by r²SCAN+rVV10, rev-vdW-DF2, RPBE+D3(0), 3 runs (69 to 70 atoms): 4,559 to 12,531 s each on 16 vCPUs (AMD EPYC, Intel Xeon).", "single points in VASP, with any trials of other spin states, by r²SCAN+rVV10, HSE06+D3(BJ), 3 runs (69 to 70 atoms): 3,039 to 10,979 s each on 32 vCPUs (AMD EPYC, Intel Xeon).", "single points in VASP, with any trials of other spin states, by r²SCAN+rVV10 (69 atoms): 3,011 s on 16 vCPUs (AMD EPYC).", "single points in VASP, with any trials of other spin states, by r²SCAN+rVV10, rev-vdW-DF2, RPBE+D3(0) (1 atoms): 249 s on 8 vCPUs (AMD EPYC).", "single points in VASP, with any trials of other spin states, by r²SCAN+rVV10, HSE06+D3(BJ) (1 atoms): 208 s on 8 vCPUs (AMD EPYC).", "single points in VASP, with any trials of other spin states, by r²SCAN+rVV10 (1 atoms): 88 s on 8 vCPUs (AMD EPYC)."]}